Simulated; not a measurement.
{"formula": "SrTa2O6", "space_group": "Pnma", "property": "relaxed structure and ground state", "method": {"name": "vdW-DF2", "program": "VASP 6.6.1", "in_general": "The crystal is relaxed with density functional theory in VASP, a plane-wave PAW code, using vdW-DF2, a nonlocal van der Waals functional, with spin. DFT starts from a learned potential's guess (PET-MAD or PET-OMat) where that lies near the starting structure, and from the starting structure too where the guess goes far. A few collinear magnetic orders are tried wherever a moment survives, and the relaxation keeps the starting symmetry unless such an order lowers it. All this is at 0 K, for perfectly ordered crystals, without zero-point energy, spin–orbit coupling or a Hubbard U. VASP gives the energies, forces and stresses, and our own optimiser moves the atoms and the cell, with the stress corrected for the finite cutoff."}, "structure": {"cell": {"a": 11.315, "b": 7.783, "c": 5.743}, "sites": [["Sr", "4c", 0.0383, 0.25, 0.0357], ["Ta", "8d", 0.1432, 0.5047, 0.5328], ["O", "4c", 0.1464, 0.25, 0.4686], ["O", "4c", 0.3701, 0.25, 0.1388], ["O", "8d", 0.0249, 0.534, 0.2819], ["O", "8d", 0.2138, 0.0493, 0.858]], "relaxed_in": "vdW-DF2", "starting_structure": "a measured one from the Crystallography Open Database", "before_relaxation": {"space_group": "Pnma", "cell": {"a": 11.013, "b": 7.632, "c": 5.621}, "sites": [["Sr", "4c", 0.0387, 0.25, 0.0377], ["Ta", "8d", 0.1426, 0.5042, 0.5362], ["O", "4c", 0.143, 0.25, 0.469], ["O", "4c", 0.371, 0.25, 0.141], ["O", "8d", 0.025, 0.533, 0.28], ["O", "8d", 0.215, 0.049, 0.859]]}}, "values": {"volume_Å3_per_atom": 14.05, "density_g_per_cm3": 7.16, "formation_energy_eV_per_atom": -3.395, "band_gap_eV": 3.27, "least_direct_gap_eV": 3.27, "magnetic_order": "none"}, "measured": ["Measured at an unlisted temperature: a = 11.013 Å, b = 7.632 Å and c = 5.621 Å (Zhurnal Neorganicheskoi Khimii 38, 1071, 1993; COD 1534928). The relaxed volume is 7.0% larger. In the measured cell, the relaxed fractional coordinates put every atom within 0.04 Å of its measured place."], "notes_on_the_results": {"notes": ["Relaxed SrTa₂O₆: space group Pnma, 36 atoms in the primitive cell, 14.05 Å³ per atom, 7.16 g/cm³", "Neighbours: Sr has 8 O at 2.58 to 2.77 Å [1 more O at 3.48 Å]. Ta has 6 O at 1.94 to 2.20 Å [TaO₆ octahedron, uneven bonds, angles 77 to 100°]. O1 has 2 Ta at 2.02 Å (159° apart) and 1 Sr at 2.77 Å. O2 has 2 Ta at 2.01 Å (144° apart) and 1 Sr at 2.67 Å. O3 has 2 Ta at 1.98 and 2.20 Å (103° apart) and 2 Sr at 2.58 and 2.63 Å. O4 has 2 Ta at 1.94 and 2.07 Å (139° apart) and 1 Sr at 2.72 Å. The shortest Ta–Ta distance is 3.26 Å and Sr–Ta 3.67 Å.", "Formation energy: −3.395 eV per atom, from fcc Sr (space group Fm-3m), bcc Ta (space group Im-3m) and O₂ molecules.", "Magnetism: no moments survive from a start with parallel spins.", "Band gap (vdW-DF2): 3.27 eV, direct, at Γ."]}, "run_times": {"this_calculation": ["The learned potential PET-MAD, first guess at the structure, which DFT may not use (36 atoms): 10 s on 4 vCPUs (AMD EPYC).", "VASP, vdW-DF2 single point, 2 runs (36 atoms): 5.9 min (54 k-points) and 13 min (12 k-points, spin-polarised, light settings) on 32 vCPUs (AMD EPYC).", "The learned potential PET-OMat, finite-difference Hessian to precondition DFT's relaxation (36 atoms): 12 s on 4 vCPUs (Intel Xeon).", "VASP, vdW-DF2 relaxation (36 atoms, 12 k-points, 6 steps): 17 min on 32 vCPUs (AMD EPYC).", "VASP, vdW-DF2 single point with band energies (36 atoms, 16 k-points, bands at 62 k-points): 11 min on 32 vCPUs (AMD EPYC).", "Together these used 25 vCPU-hours."]}}